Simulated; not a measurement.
{"formula": "Ca3Au4Zn4", "space_group": "Immm", "property": "Mössbauer parameters", "of": {"nucleus": "197Au"}, "method": {"name": "r²SCAN", "program": "dft", "known_error": "Those of linear gold(I) were 11 to 38% too small, and those of square-planar gold(III) up to 1.9 mm/s off, most of all where the measured one is near zero."}, "notes": ["Spin–orbit coupling is left out, which can move the gradients at and beside Au. In our tests it moved some heavy elements' by next to nothing, and Bi's in Bi₂Se₃ by over half.", "The line was fitted to shifts from −1.47 to +2.45 mm/s, so one outside that range may be further off."], "caution": "The crystal's structure or ground state is in some doubt; see the notes after the results.", "structure": {"cell": {"a": 4.293, "b": 7.285, "c": 14.35}, "sites": [["Ca", "2a", 0, 0, 0], ["Ca", "4j", 0.5, 0, 0.3726], ["Au", "4h", 0, 0.1964, 0.5], ["Au", "4i", 0, 0, 0.2189], ["Zn", "8l", 0, 0.3104, 0.3271]], "relaxed_in": "r²SCAN", "starting_structure": "a guess, made by putting other elements into another crystal's structure, and relaxing or resizing it with learned potentials"}, "values": {"sites": {"Au1": {"isomer_shift_mm_per_s": null, "quadrupole_splitting_mm_per_s": -2.85, "Vzz_1e21_V_per_m2": -25.3, "asymmetry": 0.6, "Vzz_axis": "along c"}, "Au2": {"isomer_shift_mm_per_s": null, "quadrupole_splitting_mm_per_s": 2.17, "Vzz_1e21_V_per_m2": 19.9, "asymmetry": 0.41, "Vzz_axis": "along c"}}}, "ground_state": {"method": "r²SCAN", "program": "dft", "energy_above_hull_meV_per_atom": 0, "magnetic_order": "none"}, "notes_on_the_results": {"notes": ["The parameters are for atoms at rest. Velocities are for the γ ray of 77.3 keV. The splitting has the sign of eQVzz, for the ground level's tabulated quadrupole moment Q of +547 mb (Stone, IAEA, INDC(NDS)-0833, 2021). A site's number counts its element's sites in the structure's order.", "At Au1 the isomer shift comes out as +6.06 mm/s.", "At Au2 the isomer shift comes out as +5.19 mm/s.", "By Löwdin's projections in the DFT code, Au1's d orbitals hold 9.73 electrons, and dxy + dx²−y² − (dxz + dyz)/2 − dz² is +0.01, with z along the axis of Vzz; Au2's d orbitals hold 9.75 electrons, and dxy + dx²−y² − (dxz + dyz)/2 − dz² is −0.01, with z along the axis of Vzz. These counts move charge from anions to cations, so they compare only between sites with like neighbours, and to about 0.03 electron. A positive imbalance makes Vzz more positive, but uneven p orbitals, which aren't counted, often outweigh it.", "The isomer shift is against a source in Pt, from the density at the nucleus by a straight line that is fitted to the measured shifts of 12 sites. It misses those by nearly a fifth of their range, so the shift isn't given as a value.", "The remaining notes are on the crystal's structure and ground state.", "Learned potentials relaxed some other structures of this formula and put them higher, and DFT didn't calculate them, so one may still be lower."]}, "run_times": {"this_property": ["r²SCAN single point with electric field gradients (11 atoms, 960 k-points): 44 s on 4 vCPUs (Intel Xeon).", "r²SCAN single point with electric field gradients on a coarser k-mesh as a check (11 atoms, 432 k-points): 30 s on 4 vCPUs (Intel Xeon).", "r²SCAN single point (11 atoms, 432 k-points): 46 s on 4 vCPUs (AMD EPYC).", "Together these used 8.0 vCPU-minutes."]}}